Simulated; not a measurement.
{"formula": "Ba2SrTeO6", "space_group": "C2/m", "property": "elastic stiffness", "method": {"name": "r²SCAN, from the stresses under small strains with the atoms relaxed, at 0 K", "program": "dft", "known_error": "In our tests of r²SCAN on semiconductors and insulators without moments, the bulk modulus was typically 6% from the measured one (167 crystals), and the shear modulus 4%, mostly too high (57)."}, "notes": ["The values leave out spin–orbit coupling.", "The remaining notes are on the crystal's structure and ground state.", "The gap in r²SCAN is typically 20 to 30% too narrow, by our tests."], "caution": "Some of these results are doubtful; see the notes after them.", "structure": {"cell": {"a": 10.499, "b": 6.054, "c": 6.127, "beta": 125.22}, "sites": [["Ba", "4i", 0.2482, 0, 0.7448], ["Sr", "2a", 0, 0, 0], ["Te", "2d", 0, 0.5, 0.5], ["O", "4i", 0.2786, 0, 0.2214], ["O", "8j", 0.0307, 0.2746, 0.3108]], "relaxed_in": "r²SCAN", "starting_structure": "a calculated one from the Open Quantum Materials Database"}, "values": {"bulk_modulus_GPa": null, "shear_modulus_GPa": null, "young_modulus_GPa": null, "poisson_ratio": null, "elastically_stable": null, "elastic_constants_GPa": null, "density_g_per_cm3": 6.12}, "ground_state": {"method": "r²SCAN", "program": "dft", "energy_above_hull_meV_per_atom": 0, "magnetic_order": "none"}, "notes_on_the_results": {"notes": ["A strain of about 1% moves atoms by up to 0.16 Å, too far for the stresses to be taken as linear in it, so there are no reliable elastic constants. The crystal is very soft along that motion, or unstable. Atoms of the site O1, counting that element's sites in the structure's order, move furthest, one of them roughly along b, under the strain ε₂ = +1%, ε₄ = −1.5% (x along a and y in the plane of a and b).", "A linear fit to the stresses all the same gives, in GPa, C₁₁ = 190, C₁₂ = 61.3, C₁₃ = 79.6, C₂₂ = 172, C₂₃ = 90.4, C₃₃ = 165, C₄₄ = 31.1, C₅₅ = 61.2, C₆₆ = 23.7, C₁₅ = 12.1, C₂₅ = −15.5, C₃₅ = −6.2, C₄₆ = −16.4 (atoms relaxed under strains of about 1%, x along a and y in the plane of a and b). Hill's mean of those gives a bulk modulus of 110 GPa and a shear modulus of 35.5 GPa. These numbers may be far off, and don't count as results."]}, "run_times": {"this_property": ["r²SCAN relaxation in a fixed cell for the elastic constants, 8 runs (10 atoms, 5×5×5 k-mesh): from 7 s (4 steps) to 27 s (5 steps) on 16 vCPUs (AMD EPYC), summing to 1.8 min."]}}